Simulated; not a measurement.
{"stack_from_the_bottom_up": "Ta-terminated rock-salt TaN(111) | MoSi2(110)", "subject": "The electrical resistance and the adhesion of a clean, sharp join of two conductors, as at the floor of a via in a chip's wiring.", "series": ["Sharp joins of MoSi2 and rock-salt TaN (what changes is their faces or their orientation, and with those the strains of the match)", "Sharp joins with Ta-terminated rock-salt TaN(111) (what changes is the other conductor, and with it the match of the lattices)", "Sharp joins with MoSi2(110) (what changes is the other conductor, and with it the match of the lattices)"], "method": {"structure": "Plane-wave PAW r²SCAN in our DFT code, at 0 K, with a smooth cutoff centred on 510 eV and no spin–orbit coupling. The slab has 101 atoms and 56 Å², with vacuum beyond it and a dipole correction. Its crystals share one plane lattice, at which each bulk was relaxed along the normal. Each lead's outer planes keep that bulk's spacing, and the upper ones move as one block. The rest was relaxed with 16 k-points in the plane and 0.2 eV of Gaussian smearing, without spin.", "search": "The learned potentials PET-MAD-XS and PET-MAD proposed forms, in 360 relaxations and short anneals. Those varied each crystal's translation and twin, and the number of each lead's atoms at its face (by whole formula units), which come from or go to its bulk. 2 of 2 independent searches ended within 0.01 J/m² of PET-MAD's lowest. r²SCAN relaxed 3 forms, and the lowest that kept both leads' crystals whole is given, whose start PET-MAD had put 0.02 J/m² over its own. The faces, their terminations and orientation, and the repeat were chosen, and not searched. The interfaces were kept sharp, so mixing and reaction weren't tried. A separate search, which let N move, follows the structure.", "resistance": "Landauer transmission at zero bias between two semi-infinite perfect crystals, from plane-wave PAW DFT in our DFT code, in r²SCAN, PBEsol, LAK (the meta-GGA of Lebeda, Aschebrock and Kümmel) and PBEsol+SOC (with spin–orbit coupling), all on one structure. The junction's potential comes from a slab of 202 atoms, with about 15 Å or more of each crystal, k-points that span 38 Å or more, a Gaussian smearing of 0.1 eV and no search for lower electronic states. Each crystal's potential comes from a bulk run of its own. The plane waves fade out smoothly around 510 eV in r²SCAN, 480 eV in PBEsol, 570 eV in LAK and 480 eV in PBEsol+SOC. The conductance per area, G, is averaged over the electrons' energies at 300 K, with the atoms at rest, and is summed over 100 inequivalent k-points in r²SCAN, on a fixed mesh of 14×14. With G₁ and G₂ the perfect crystals' ballistic conductances, the specific resistance is 1/G − (1/G₁ + 1/G₂)/2, a formula that takes the arriving electrons' directions to be randomised. 1 fΩ m² is 10⁻¹⁵ Ω m².", "adhesion": "The work of adhesion parts two materials. A bare lead is left with a perfect, pure face, for which any atoms come from or go to its bulk. Each half keeps the stack's plane lattice, and was shaken and relaxed by r²SCAN, with no search for reconstructions. The energies are single points with 28 k-points and 0.15 eV of smearing, extrapolated to none, each with a search for lower electronic states, which tries other magnetic orders in r²SCAN only. PBEsol and RPBE use r²SCAN's structures, scaled evenly to their own mean volume of the two leads."}, "checks_and_errors": {"resistance": "This method missed its lab check. On sharp joins of 27 pairs of elemental metals, the main method differed from the resistances measured in cold, mostly sputtered multilayers by a factor of 1.8 on average, with 16 too high, and several off by over threefold. A magnet counted by a quarter of the sum of its two spins' resistances. Without the 4 pairs that mix most in those samples the mean factor was 1.6. Where two pairs' measurements differ by over 75%, it ordered them rightly 83% of the time. Through a layer of h-BN it was many orders of magnitude under the one measurement, whose transferred sheet may not have been in clean contact. We found no usable measurement for a conducting liner, a residue or a compound's join. As a second code, SIESTA with TBtrans repeated 88 of our smaller junctions in PBEsol, on the same structures and by the same formula. Of those, 53 had a liner or residue, and 81 were drawn at random. It gave no result on 2 more. It hadn't finished 2 more. Our DFT code's whole resistance differed from SIESTA's by a median 1.9%, and by at most 17%.", "adhesion": "Works of adhesion missed our lab check, on 12 similar pairs, nearly all with Cu. Clean cells at 0 K differed from the measurements, most of which were made hot, by 99% of their size on average (10 too high).", "our_tests_of_these_stacks": "In 12 stacks, longer leads with refined k-points moved the resistance by under 4%, but by 9% through graphene. In eight, denser k-points moved the work by under 1%. Relaxing 4 Å more of each lead moved the work by up to 3%, and the resistance by up to 4% in six joins and by 5, 9 and 21% through three crystalline films. In 12 joins drawn at random, a search of twice the effort from another seed found a form over 0.01 J/m² lower once, by 0.02 J/m². Another orientation can change both values far more. ", "limits": "A real join is often rough, mixed or contaminated. A small repeat has no widely spaced misfit dislocations, and fixes the crystals' orientation and strain. Rock-salt TaN is an exception to that test of the relaxed depth. The given work keeps TaN's Ta face ideal, both in the stack and bare, though the bare face is only a local minimum. "}, "layers_in_r²SCAN": {"lower TaN": {"crystal": "rock salt", "surface_cells": 7, "principal_strains_in_the_plane_percent": [-2.3, -2.5], "strain_along_the_normal_percent": 3.8}, "upper MoSi2": {"crystal": "C11b", "surface_cells": 3, "principal_strains_in_the_plane_percent": [2.6, 2.4], "strain_along_the_normal_percent": -0.8, "least_angle_between_its_closest_rows_of_metal_or_Si_atoms_and_those_of_the_crystal_below_deg": 19}, "atoms_added_to_the_lower_and_the_upper_lead's_perfect_face": [0, 0]}, "resistance": {"by_method": {"r²SCAN": {"conductance_per_fOhm_m2": 0.07452, "perfect_crystal's_ballistic_conductance_per_fOhm_m2": {"lower TaN": 1.67, "upper MoSi2": 0.117}, "percent_of_channels_reflected": {"lower TaN": 95.5, "upper MoSi2": 36.3}, "percent_that_must_reflect_for_want_of_a_channel_at_the_same_wavevector_of_this_cell": {"lower TaN": 93.0, "upper MoSi2": 0.0}, "change_in_the_resistance_on_every_other_k_point_percent": 0.7}, "PBEsol": {"conductance_per_fOhm_m2": 0.07784, "perfect_crystal's_ballistic_conductance_per_fOhm_m2": {"lower TaN": 1.67, "upper MoSi2": 0.125}, "percent_of_channels_reflected": {"lower TaN": 95.3, "upper MoSi2": 37.8}, "percent_that_must_reflect_for_want_of_a_channel_at_the_same_wavevector_of_this_cell": {"lower TaN": 93.0, "upper MoSi2": 0.0}, "change_in_the_resistance_on_every_other_k_point_percent": 0.7}, "LAK": {"conductance_per_fOhm_m2": 0.06912, "perfect_crystal's_ballistic_conductance_per_fOhm_m2": {"lower TaN": 1.67, "upper MoSi2": 0.106}, "percent_of_channels_reflected": {"lower TaN": 95.9, "upper MoSi2": 34.8}, "percent_that_must_reflect_for_want_of_a_channel_at_the_same_wavevector_of_this_cell": {"lower TaN": 94.0, "upper MoSi2": 1.0}, "change_in_the_resistance_on_every_other_k_point_percent": 5.4}, "PBEsol+SOC": {"conductance_per_fOhm_m2": 0.07691, "perfect_crystal's_ballistic_conductance_per_fOhm_m2": {"lower TaN": 1.57, "upper MoSi2": 0.124}, "percent_of_channels_reflected": {"lower TaN": 95.1, "upper MoSi2": 38.1}, "percent_that_must_reflect_for_want_of_a_channel_at_the_same_wavevector_of_this_cell": {"lower TaN": 92.0, "upper MoSi2": 0.0}, "change_in_the_resistance_on_every_other_k_point_percent": 1.6}}, "range_across_methods_as_percent_of_their_mean": 10.2, "what_it_adds_to_a_via_of_10_by_10_nm_in_r²SCAN_ohm": 88.4, "specific_resistance_if_the_join_scattered_every_electron_at_random_from_r²SCAN's_leads_fOhm_m2": 4.57, "from_a_separate_search_with_only_the_TaN's_outer_two_planes_free": {"form": "It's that search's lowest form with whole leads, and its interface may differ from the given form's.", "atoms_added_to_the_lower_and_the_upper_lead's_perfect_face": [0, 0], "doubts": ["Some of these results are doubtful; see the notes after them."], "notes_on_the_results": {"doubts": ["In r²SCAN, PBEsol, LAK and PBEsol+SOC: a crystal's potential in the slab strays from its bulk's by over 0.15 eV somewhere, so the slab may be too short.", "In r²SCAN, PBEsol, LAK and PBEsol+SOC: a crystal has few channels. "]}}}, "adhesion": {"lower TaN | upper MoSi2": {"work_of_adhesion_J_m2": {"r²SCAN": 4.76, "PBEsol": 4.98, "RPBE": 4.17}, "work_functions_of_the_parted_faces_in_r²SCAN_eV": {"lower half": 5.05, "upper half": 4.17}}}, "with_copper_for_comparison": {"Ta-terminated rock-salt TaN(111) | Cu(111)": {"work_of_adhesion_J_m2": {"r²SCAN": 3.99, "PBEsol": 4.25, "RPBE": 3.27}, "notes": ["These values are for the TaN's ideal Ta face. The lowest form that we found with N moved out from beneath such a face (2 N, where each plane has 9 sites) is 0.26 J/m² lower in r²SCAN (6% of that interface's work). Its resistance in fΩ m² is 1.72 in r²SCAN, 1.6 in PBEsol and 1.77 in LAK. Parting that form where it has such N takes 3.04 J/m² in r²SCAN, counted to bare TaN that keeps the moved N, and not to the ideal bare face, which mostly lies higher.", "It's that search's lowest form with whole leads, and its interface may differ from the given form's."]}, "Cu(111) | MoSi2(110)": {"work_of_adhesion_J_m2": {"r²SCAN": 2.84, "PBEsol": 3.14, "RPBE": 2.22}}}, "bonds_and_charges_in_r²SCAN": {"lower TaN | upper MoSi2": {"spacing_of_the_two_first_layers_A": 2.32, "their_ranges_of_heights_A": [0.21, 0.44], "pairs_of_the_two_materials": {"N-Si": {"shortest_A": 3.58}, "N-Mo": {"shortest_A": 3.67}, "Ta-Si": {"shortest_A": 2.48, "within_3.07_A": {"per_nm2": 23.3, "mean_A": 2.75}}, "Ta-Mo": {"shortest_A": 2.66, "within_3.48_A": {"per_nm2": 16.1, "mean_A": 3.06}}}, "atoms_at_the_interface": {"lower TaN": {"Ta": {"atoms": 7, "mean_bader_charge_e": 1.18}}, "upper MoSi2": {"Mo": {"atoms": 3, "mean_bader_charge_e": 0.02}, "Si": {"atoms": 6, "mean_bader_charge_e": -0.35}}}}, "the leads' deeper relaxed planes": {"lower TaN": {"N": {"atoms": 14, "mean_bader_charge_e": -1.83}, "Ta": {"atoms": 14, "mean_bader_charge_e": 1.83}}, "upper MoSi2": {"Mo": {"atoms": 6, "mean_bader_charge_e": 0.21}, "Si": {"atoms": 12, "mean_bader_charge_e": -0.1}}}, "net_bader_charge_e_per_nm2": {"lower TaN": 3.7, "upper MoSi2": -3.7}}, "notes": ["These values are for the TaN's ideal Ta face. The lowest form that we found with N moved out from beneath such a face (1 N, where each plane has 7 sites) is 0.02 J/m² higher in r²SCAN (0.5% of that interface's work).", "In r²SCAN, PBEsol, LAK and PBEsol+SOC: a crystal's potential in the slab strays from its bulk's by over 0.15 eV somewhere, so the slab may be too short.", "In r²SCAN, PBEsol, LAK and PBEsol+SOC: a crystal has few channels. "], "structure": {"about": "The relaxed slab. Its first 21 atoms and its next 18 are perfect crystal, which the lower and the upper lead continue.", "cell_A": [[8.031, 0.0, 0.0], [-4.0247, 6.9497, 0.0], [0.0, 0.0, 34.0]], "atoms_A": [["N", 4.583, 3.979, 9.135], ["N", 0.0, 0.007, 9.135], ["N", -0.578, 2.986, 9.135], ["N", -1.156, 5.964, 9.135], ["N", 2.291, 1.993, 9.135], ["N", 1.714, 4.971, 9.135], ["N", 5.161, 1.0, 9.135], ["Ta", 2.863, 3.649, 7.818], ["Ta", 2.285, 6.627, 7.818], ["Ta", 5.732, 2.656, 7.818], ["Ta", -2.876, 5.634, 7.818], ["Ta", 0.571, 1.663, 7.818], ["Ta", -0.007, 4.642, 7.818], ["Ta", 3.44, 0.67, 7.818], ["N", 3.434, 5.305, 6.5], ["N", 6.881, 1.333, 6.5], ["N", -1.727, 4.312, 6.5], ["N", 1.72, 0.341, 6.5], ["N", 1.142, 3.319, 6.5], ["N", 0.565, 6.298, 6.5], ["N", 4.012, 2.326, 6.5], ["Mo", 2.984, 3.117, 24.837], ["Mo", 7.002, 0.8, 24.837], ["Mo", -1.035, 5.433, 24.837], ["Si", 4.337, 0.821, 24.837], ["Si", 4.331, 5.454, 24.837], ["Si", 0.318, 3.137, 24.837], ["Si", 1.636, 0.78, 24.837], ["Si", 1.63, 5.413, 24.837], ["Si", 5.649, 3.096, 24.837], ["Mo", 0.974, 4.275, 27.083], ["Mo", 4.993, 1.958, 27.083], ["Mo", -3.044, 6.591, 27.083], ["Si", 2.328, 1.979, 27.083], ["Si", 2.322, 6.612, 27.083], ["Si", -1.691, 4.295, 27.083], ["Si", -0.373, 1.938, 27.083], ["Si", -0.379, 6.571, 27.083], ["Si", 3.64, 4.254, 27.083], ["Ta", 2.449, 6.609, 15.912], ["Ta", 5.855, 2.673, 15.758], ["Ta", -2.846, 5.569, 15.705], ["Ta", 0.673, 1.746, 15.813], ["Ta", -0.014, 4.682, 15.739], ["Ta", 3.368, 0.628, 15.849], ["Ta", 2.941, 3.588, 15.721], ["N", 6.934, 1.272, 14.541], ["N", -1.672, 4.323, 14.288], ["N", 1.667, 0.315, 14.41], ["N", 1.146, 3.379, 14.349], ["N", 0.659, 6.38, 14.622], ["N", 4.196, 2.24, 14.567], ["N", 3.475, 5.274, 14.379], ["Ta", 5.219, 0.971, 13.059], ["Ta", 4.608, 3.832, 13.082], ["Ta", 7.911, 0.016, 13.054], ["Ta", -0.62, 2.846, 13.07], ["Ta", -0.996, 6.104, 13.162], ["Ta", 2.489, 2.01, 13.216], ["Ta", 1.687, 5.175, 13.142], ["N", 5.733, 2.632, 11.651], ["N", -2.806, 5.623, 12.016], ["N", 0.771, 1.642, 11.945], ["N", -0.035, 4.57, 11.95], ["N", 3.454, 0.718, 11.687], ["N", 2.759, 3.74, 11.934], ["N", 2.256, 6.627, 11.586], ["Ta", 3.901, 2.473, 10.534], ["Ta", 3.549, 5.26, 10.52], ["Ta", 7.068, 1.379, 10.564], ["Ta", -1.721, 4.398, 10.496], ["Ta", 1.668, 0.251, 10.492], ["Ta", 1.131, 3.306, 10.514], ["Ta", 0.474, 6.148, 10.516], ["Mo", -3.045, 6.649, 18.135], ["Mo", 1.052, 4.262, 18.14], ["Mo", 4.939, 1.926, 18.143], ["Si", -1.696, 4.319, 17.947], ["Si", 2.326, 1.997, 18.015], ["Si", 2.299, 6.557, 18.385], ["Si", 3.705, 4.35, 18.041], ["Si", -0.517, 1.947, 18.055], ["Si", -0.273, 6.468, 18.081], ["Mo", 7.003, 0.831, 20.376], ["Mo", -1.033, 5.423, 20.321], ["Mo", 2.991, 3.103, 20.35], ["Si", 4.343, 5.452, 20.337], ["Si", 0.305, 3.121, 20.318], ["Si", 4.32, 0.805, 20.353], ["Si", 1.634, 5.374, 20.417], ["Si", 5.642, 3.119, 20.323], ["Si", 1.651, 0.8, 20.318], ["Mo", 4.997, 1.957, 22.596], ["Mo", -3.043, 6.593, 22.595], ["Mo", 0.968, 4.27, 22.602], ["Si", 2.321, 6.615, 22.607], ["Si", -1.694, 4.294, 22.588], ["Si", 2.331, 1.974, 22.578], ["Si", -0.386, 6.569, 22.586], ["Si", 3.646, 4.252, 22.589], ["Si", -0.365, 1.949, 22.609]]}, "forms_with_N_moved_into_an_interface": {"method": "A separate search moved N from the plane just beneath the Ta face into the interface, and left vacancies. An N counts as moved if it ends beyond the outer Ta plane's mean height. In 225 relaxations, the learned potentials PET-MAD-XS and PET-MAD varied how many moved, their places and the crystals' translation. r²SCAN relaxed their lowest form for 2 counts of moved N. N wasn't taken from deeper planes or dissolved in a neighbour, so a lower form may well exist, and no barrier was calculated. The single points, transmissions and partings are made as for the given form, and the last two only where this one is lower.", "r²SCAN_energy_over_the_lowest_ideal_form_on_the_relaxations'_k_points_J_m2": {"1 N": 0.02, "2 N": 0.07}, "the_lowest": {"form": "At lower TaN | upper MoSi2, 1 N, for a plane's 7, lies 1.0 Å beyond the mean height of the TaN's outer Ta plane, and 1.9 Å from the nearest atom (Si) of the other material.", "single_point_energy_over_the_given_form_J_m2": {"r²SCAN": 0.02, "PBEsol": 0.0, "RPBE": -0.01}}}, "run_times": ["r²SCAN relaxation of a bulk crystal, in our DFT code (2 atoms): 6 s on 8 vCPUs (AMD EPYC).", "r²SCAN relaxation of a bulk crystal, in our DFT code (3 atoms): 16 s on 16 vCPUs (AMD EPYC).", "r²SCAN relaxation of the bulk crystals on their common plane lattice, in our DFT code (2 atoms): 70 s on 16 vCPUs (Intel Xeon).", "search for the stack's forms with the learned potentials PET-MAD-XS and PET-MAD, 4 runs (101 atoms): 452 to 731 s each on 16 vCPUs (AMD EPYC, Intel Xeon).", "r²SCAN relaxation of the stack, in our DFT code, 5 runs (101 atoms): 400 to 2,737 s each on 16 vCPUs (AMD EPYC, Intel Xeon).", "r²SCAN single point, in our DFT code, 5 runs (45 to 101 atoms): 808 to 5,087 s each on 16 vCPUs (Intel Xeon).", "r²SCAN relaxation of one of the parted halves, in our DFT code, 2 runs (45 to 56 atoms): 65 to 505 s each on 16 vCPUs (Intel Xeon).", "PBEsol relaxation of a bulk crystal, in our DFT code, 2 runs (2 to 3 atoms): 12 to 18 s each on 16 vCPUs (AMD EPYC).", "PBEsol single point, in our DFT code, 4 runs (45 to 101 atoms): 719 to 1,092 s each on 16 vCPUs (Intel Xeon).", "RPBE relaxation of a bulk crystal, in our DFT code, 2 runs (2 to 3 atoms): 11 to 26 s each on 16 vCPUs (AMD EPYC).", "RPBE single point, in our DFT code, 3 runs (45 to 101 atoms): 395 to 1,046 s each on 16 vCPUs (Intel Xeon).", "r²SCAN transmission in our DFT code, 2 runs (181 to 202 atoms): 93 to 101 s each on one H100.", "PBEsol transmission in our DFT code, 2 runs (181 to 202 atoms): 87 to 139 s each on one H100.", "LAK transmission in our DFT code, 2 runs (181 to 202 atoms): 110 to 117 s each on one H100.", "PBEsol+SOC transmission in our DFT code, 2 runs (181 to 202 atoms): 398 to 510 s each on one H100.", "search for forms with N moved into an interface with the learned potentials PET-MAD-XS and PET-MAD (101 atoms): 313 s on 16 vCPUs (Intel Xeon).", "r²SCAN relaxation of the stack, in our DFT code, 2 runs (101 atoms): 29 to 46 s each on one H100.", "RPBE single point, in our DFT code, in which at least one calculation stopped for want of memory: 1,041 s on 16 vCPUs (Intel Xeon).", "RPBE single point, in our DFT code (101 atoms): 37 s on one H100."]}